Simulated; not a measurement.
{"material": "amorphous Sb₂₈Ge₁₁Se₃₁Te₃₀", "family": "selector and phase-change alloys", "design": {"base": "Te", "second": "Ge", "second_percent": 11, "third": "Se", "third_percent": 31, "fourth": "Sb", "fourth_percent": 28}, "nominal_atomic_percent": {"Ge": 11.0, "Sb": 28.0, "Se": 31.0, "Te": 30.0}, "method": "One cell of this glass, which learned potentials quenched from the melt and DFT then relaxed. One cell's values scatter about the glass's. The melts were cooled under a load, which was chosen to bring six trial glasses near their measured densities. So fast a quench leaves more disorder than a real glass has, and the composition may really crystallise or unmix. VASP then calculated the cells in r²SCAN+rVV10 at one k-point, without spin. A cell counts as relaxed if no force is over 0.15 eV/Å. A learned potential proposes how the ions follow a strain or a field, and directions in which it slides are pinned. That can leave one cell's modulus a fifth too high. The moduli are Voigt's averages, an upper bound. Neighbours are counted within 0.4 Å of the sum of their covalent radii but not across four-membered rings, and their means are over the atoms. The mean bond length averages each kind of bond's median. The formation energy is from the elements' crystals and molecules, whose runs had their own cutoff and k-meshes, with no correction. The electrons' responses are plain r²SCAN's. The spectrum is of independent electrons on a finer mesh, with the empty bands raised by HSE06's shift. Tauc's line is fitted where α is 100,000 to 400,000 per cm. The index is at 1550 nm, from that spectrum alone. The index leaves out the defects' absorption, below the Tauc gap or under 0.25 eV in r²SCAN. A nearly gapless cell's index can be a fifth from the others'.", "check_against_measurements": {"summary": "Against measurements on chalcogenide films and glasses, this method's mean error, and its root-mean-square error in a change, were: density 3% low and 4% (32 cases, and 1 with no value); Young's modulus 14% low and 20% (32 cases); index 7% high and 11% (18 cases); dielectric constant κ 4% high and 24% (8 cases, and 2 with no value); Tauc gap 22% low and 29% (27 cases). Over amorphous materials of all sorts, they were 1% high and 2% for 50 bond lengths, and 1% high and 13% for 53 coordination numbers. Between like materials the Tauc gap did no better than predicting no change. There were too few cases to judge dielectric constant κ. No formation energy or thermal conductivity was compared.", "properties": {"density": {"bar": "met", "least_change_taken_as_resolved": "10%"}, "Young's modulus": {"bar": "missed, with an error in a change of 20%, against a bar of 13% and 44% for predicting no change", "least_change_taken_as_resolved": "22%"}, "refractive index": {"bar": "missed, with an error in a change of 11%, against a bar of 3.5% and 22% for predicting no change", "least_change_taken_as_resolved": "13%"}, "mean bond length": {"bar": "missed, with an error in a change of 2.7% among films, against a bar of 2% and 22% for predicting no change", "least_change_taken_as_resolved": "4%"}, "mean coordination number": {"bar": "missed, with an error in a change of 13% (15% among films), against a bar of 10% and 69% for predicting no change", "least_change_taken_as_resolved": "17%"}}, "failed": {"Tauc gap, between like materials": "an error in a change of 29%, against a bar of 9% and 24% for predicting no change"}}, "atoms_in_the_cell": {"Ge": 11, "Sb": 28, "Se": 31, "Te": 30}, "density_g_per_cm3": 5.268, "youngs_modulus_gpa": 18.541, "mean_coordination": 2.58, "mean_bond_length_angstrom": 2.68, "formation_energy_ev_per_atom": -0.084, "static_dielectric_constant": 30.138, "refractive_index": 3.766, "tauc_gap_ev": 0.967, "bulk_modulus_gpa": 15.683, "shear_modulus_gpa": 7.115, "electronic_dielectric_constant": 12.452, "hse06_gap_between_levels_at_gamma_ev": 0.912, "failures": [], "structure_from_the_learned_potential": {"cubic_cell_side_angstrom": 14.783, "positions_angstrom": {"Ge": [[6.06, 13.26, 8.967], [10.716, 1.906, 3.546], [5.708, 9.659, 8.163], [9.678, 3.012, 6.719], [9.553, 8.482, 2.763], [12.76, 8.717, 1.098], [2.442, 5.375, 2.87], [12.949, 13.686, 9.683], [13.264, 9.652, 9.14], [10.639, 5.637, 7.3], [3.718, 14.06, 14.772]], "Sb": [[3.788, 13.396, 4.401], [14.05, 4.086, 5.022], [13.52, 6.907, 10.505], [11.63, 9.603, 4.201], [8.492, 12.429, 2.845], [11.457, 1.54, 14.347], [9.944, 4.732, 12.979], [1.023, 10.97, 2.231], [2.252, 10.016, 5.816], [1.754, 5.141, 8.536], [14.409, 13.12, 5.39], [5.927, 5.389, 12.41], [4.831, 2.242, 14.475], [12.909, 10.739, 13.002], [14.742, 14.184, 12.662], [5.732, 7.073, 2.766], [4.956, 6.989, 5.576], [9.459, 14.059, 8.144], [4.86, 10.591, 0.361], [14.519, 5.755, 0.715], [13.07, 2.954, 10.884], [2.2, 9.024, 10.343], [2.016, 1.417, 7.202], [5.879, 1.461, 6.999], [9.283, 9.877, 14.012], [6.214, 9.417, 11.817], [8.638, 8.765, 6.223], [7.92, 6.786, 9.641]], "Se": [[14.558, 10.696, 11.03], [3.681, 1.156, 4.86], [10.856, 9.667, 11.88], [5.426, 9.633, 5.775], [14.658, 10.407, 4.734], [0.676, 8.916, 8.12], [0.452, 14.262, 10.114], [12.388, 10.935, 1.761], [10.426, 2.497, 11.784], [7.514, 3.99, 13.915], [14.104, 8.274, 14.035], [1.275, 6.785, 11.287], [7.863, 7.886, 13.181], [8.068, 9.91, 8.517], [13.135, 5.133, 12.357], [2.553, 1.226, 0.631], [10.755, 1.014, 5.746], [10.385, 5.986, 9.766], [7.918, 6.312, 7.059], [10.548, 7.79, 0.609], [7.745, 9.988, 2.196], [11.067, 3.949, 0.428], [2.512, 3.845, 6.316], [2.158, 6.644, 0.882], [6.812, 4.381, 10.061], [4.56, 11.401, 9.272], [11.623, 0.72, 9.036], [11.138, 8.353, 6.714], [4.962, 0.08, 12.937], [3.299, 10.357, 3.299], [6.566, 11.529, 13.349]], "Te": [[8.162, 13.041, 10.504], [10.165, 11.87, 5.022], [1.233, 13.734, 2.942], [14.134, 1.47, 6.188], [1.351, 2.757, 9.883], [14.437, 2.106, 13.295], [2.48, 11.845, 14.165], [8.383, 6.247, 3.418], [4.535, 0.478, 9.448], [12.606, 0.793, 2.231], [12.58, 11.968, 7.812], [4.0, 8.448, 13.217], [6.715, 13.312, 6.429], [13.543, 5.23, 8.205], [5.437, 13.453, 1.844], [8.722, 0.433, 14.682], [11.957, 13.481, 12.191], [10.157, 12.932, 0.598], [2.126, 6.987, 5.024], [4.824, 4.147, 8.07], [7.562, 3.217, 5.091], [11.435, 4.403, 3.985], [3.565, 3.945, 12.692], [4.829, 4.381, 2.794], [13.657, 7.237, 3.031], [8.286, 1.775, 8.727], [8.237, 1.745, 2.676], [1.949, 12.798, 6.974], [4.471, 7.561, 9.068], [0.62, 3.443, 2.583]]}}, "structure_relaxed_by_dft": {"cubic_cell_side_angstrom": 14.896, "positions_angstrom": {"Ge": [[5.77, 13.277, 8.758], [10.813, 1.67, 3.591], [5.589, 9.648, 8.207], [9.994, 2.731, 6.749], [9.527, 8.418, 2.716], [12.811, 8.529, 1.036], [2.358, 5.084, 2.861], [12.66, 13.241, 10.173], [13.679, 9.983, 9.26], [10.622, 5.982, 7.244], [3.855, 14.337, 14.803]], "Sb": [[3.697, 13.631, 4.345], [14.137, 3.798, 5.214], [13.602, 7.111, 10.558], [11.648, 9.491, 4.135], [8.275, 12.357, 3.084], [11.639, 1.717, 14.398], [10.193, 4.89, 13.094], [1.102, 11.049, 2.257], [2.248, 10.233, 5.855], [1.693, 5.352, 8.567], [14.351, 13.24, 5.362], [6.223, 5.594, 12.446], [4.961, 2.426, 14.483], [13.457, 10.975, 13.335], [0.243, 14.474, 12.635], [5.773, 6.887, 2.77], [4.81, 6.821, 5.497], [9.311, 13.921, 8.333], [5.02, 10.874, 0.522], [14.512, 5.558, 0.621], [13.358, 2.898, 10.794], [2.305, 9.192, 10.656], [2.028, 1.431, 7.271], [5.926, 1.55, 7.014], [9.547, 10.065, 14.135], [6.242, 9.853, 11.965], [8.542, 8.919, 6.17], [8.068, 7.02, 9.634]], "Se": [[0.013, 11.136, 11.162], [3.464, 1.28, 4.887], [11.314, 10.052, 12.2], [5.361, 9.426, 5.825], [14.781, 10.511, 4.651], [0.948, 9.137, 8.325], [14.675, 14.765, 10.104], [12.447, 10.759, 1.694], [10.51, 2.624, 11.93], [7.701, 4.226, 14.033], [14.188, 7.992, 14.138], [1.237, 6.943, 11.42], [8.237, 8.304, 12.696], [7.937, 10.082, 8.464], [13.282, 5.134, 12.249], [2.648, 1.418, 0.46], [10.642, 0.554, 5.669], [10.542, 6.264, 9.754], [7.965, 6.436, 7.069], [10.503, 7.771, 0.519], [7.681, 9.917, 2.277], [11.211, 4.113, 0.485], [2.537, 3.92, 6.505], [2.15, 6.11, 0.726], [7.15, 4.496, 10.077], [4.237, 11.437, 8.971], [11.241, 0.233, 9.554], [11.055, 8.504, 6.819], [5.164, 0.251, 13.004], [3.387, 10.57, 3.375], [6.809, 11.757, 13.691]], "Te": [[7.69, 13.009, 10.53], [10.213, 11.711, 5.06], [1.208, 13.832, 2.754], [14.05, 1.333, 6.536], [1.389, 2.972, 10.019], [14.646, 2.276, 13.28], [2.761, 12.058, 14.143], [8.431, 6.17, 3.508], [4.381, 0.443, 9.379], [12.796, 0.832, 2.188], [12.854, 12.037, 7.638], [4.288, 8.604, 13.595], [6.523, 13.356, 6.26], [13.743, 5.608, 8.132], [5.529, 13.855, 1.845], [8.944, 0.432, 14.832], [12.486, 13.672, 13.287], [10.124, 13.083, 1.052], [2.081, 7.069, 4.641], [5.132, 4.137, 8.361], [7.775, 3.201, 5.161], [11.471, 4.11, 4.327], [3.884, 4.092, 12.512], [4.819, 4.208, 2.991], [13.619, 7.011, 2.963], [8.218, 1.581, 8.749], [8.354, 1.797, 2.647], [1.865, 12.952, 6.869], [4.599, 7.647, 9.502], [0.451, 3.183, 2.691]]}}, "run_times": ["melt and quench on a learned NEP in LAMMPS, and an anneal on PET-MAD-S 1.6, 6 runs (100 atoms): 1,067 to 1,124 s each on 4 vCPUs (AMD EPYC).", "r²SCAN+rVV10 relaxation in VASP, 6 runs (100 atoms): 721 to 1,192 s each on 16 vCPUs (AMD EPYC, Intel Xeon).", "r²SCAN response to a field in VASP, 4 runs (100 atoms): 1,607 to 7,114 s each on 16 vCPUs (AMD EPYC, Intel Xeon).", "r²SCAN+rVV10 force constants in VASP, 4 runs (100 atoms): 526 to 1,087 s each on 16 vCPUs (AMD EPYC, Intel Xeon).", "r²SCAN+rVV10 elastic constants in VASP, 6 runs (100 atoms): 934 to 1,288 s each on 16 vCPUs (AMD EPYC, Intel Xeon).", "HSE06 levels in VASP, 4 runs (100 atoms): 217 to 307 s each on 16 vCPUs (AMD EPYC).", "r²SCAN optical spectrum in VASP, 4 runs (100 atoms): 501 to 1,191 s each on 16 vCPUs (AMD EPYC, Intel Xeon)."]}